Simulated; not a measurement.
{"formula": "Sr4MgRe2O12", "space_group": "R-3m", "property": "elastic stiffness", "method": {"name": "r²SCAN, from the stresses under small strains with the atoms relaxed, at 0 K", "program": "dft", "known_error": "In our tests of r²SCAN on semiconductors and insulators without moments, the bulk modulus was typically 6% from the measured one (167 crystals), and the shear modulus 4%, mostly too high (57)."}, "notes": ["The values leave out spin–orbit coupling.", "The remaining notes are on the crystal's structure and ground state.", "The gap in r²SCAN is typically 20 to 30% too narrow, by our tests."], "caution": "Some of these results are doubtful; see the notes after them.", "values": {"bulk_modulus_GPa": null, "shear_modulus_GPa": null, "young_modulus_GPa": null, "poisson_ratio": null, "elastically_stable": null, "elastic_constants_GPa": null, "density_g_per_cm3": 6.58}, "structure": {"cell": {"a": 5.534, "c": 26.797}, "sites": [["Sr", "6c", 0, 0, 0.1324], ["Sr", "6c", 0, 0, 0.2915], ["Mg", "3a", 0, 0, 0], ["Re", "6c", 0, 0, 0.4206], ["O", "18h", 0.1591, 0.8409, 0.623], ["O", "18h", 0.1622, 0.8378, 0.4563]], "relaxed_in": "r²SCAN", "starting_structure": "a calculated one from the Materials Cloud three-dimensional crystals database, as copied in the data set Massive Atomic Diversity"}, "ground_state": {"method": "r²SCAN", "program": "dft", "energy_above_hull_meV_per_atom": 0, "magnetic_order": "none"}, "notes_on_the_results": {"notes": ["A strain of about 1% moves atoms by up to 0.17 Å, too far for the stresses to be taken as linear in it, so there are no reliable elastic constants. The crystal is very soft along that motion, or unstable. Atoms of the site O1, counting that element's sites in the structure's order, move furthest, one of them roughly along [1−2−1], under the strain ε₃ = +1%, ε₄ = +0.8%, ε₅ = −1.3% (x along a and y in the plane of a and b).", "A linear fit to the stresses all the same gives, in GPa, C₁₁ = 225, C₁₂ = 86.6, C₁₃ = 68.3, C₃₃ = 212, C₄₄ = −6.9, C₁₄ = 22.9 (atoms relaxed under strains of about 1%, x along a and y in the plane of a and b). By those the crystal would be mechanically unstable. These numbers may be far off, and don't count as results."]}, "run_times": {"this_property": ["r²SCAN relaxation in a fixed cell for the elastic constants, 4 runs (19 atoms, 108 k-points): from 16 s to 33 s (both of those: 7 steps) on 16 vCPUs (AMD EPYC), summing to 95 s."]}}